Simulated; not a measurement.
{"material": "amorphous Ge₄₂Sb₂₇Te₃₁", "nominal_atomic_percent": {"Ge": 42.0, "Sb": 27.0, "Te": 31.0}, "how_its_cells_were_made": "A learned potential (a NEP) cooled 6 melts of about 100 atoms (starting temperature 1200 K) at 0.7 K/ps, under 0.3 GPa, and another, PET-MAD, annealed them. VASP, in r²SCAN+rVV10 without spin, then relaxed each glass's atoms and volume at 0 K. The melts were cooled under a load, which was chosen to bring six trial glasses near their measured densities. So fast a quench leaves more disorder than a real glass has, and the composition may really crystallise or unmix.", "cell": "Number 2 of 6. One cell's values scatter about the glass's.", "atoms_in_the_cell": {"Ge": 43, "Sb": 28, "Te": 32}, "structure": {"method": "A learned potential's quench, last relaxed in r²SCAN+rVV10 by our DFT code.", "cubic_cell_side_angstrom": 14.602, "positions_angstrom": {"Ge": [[4.41, 10.2, 2.0], [10.05, 5.98, 0.1], [9.19, 4.92, 3.93], [9.09, 9.04, 3.97], [5.28, 3.59, 3.94], [7.09, 5.43, 9.45], [11.06, 4.97, 7.34], [6.85, 12.63, 10.57], [13.67, 1.2, 6.31], [1.71, 10.49, 7.44], [14.12, 9.49, 11.22], [13.15, 8.69, 5.79], [10.69, 8.93, 5.89], [6.71, 4.8, 7.03], [3.57, 1.17, 6.76], [12.72, 5.25, 12.12], [5.18, 13.84, 11.96], [4.3, 4.63, 7.31], [14.17, 7.49, 7.68], [10.6, 11.18, 10.88], [1.48, 0.53, 0.62], [8.61, 2.14, 9.0], [10.66, 3.53, 9.28], [13.04, 9.6, 13.45], [12.77, 2.34, 9.85], [7.88, 6.23, 5.49], [14.54, 6.26, 1.03], [0.71, 4.18, 14.55], [4.78, 3.67, 0.11], [8.06, 7.57, 8.65], [9.7, 6.98, 6.96], [11.19, 11.32, 13.37], [0.37, 10.09, 0.37], [1.81, 8.23, 8.49], [5.66, 12.71, 14.11], [3.6, 12.1, 0.68], [6.81, 3.11, 10.5], [13.23, 3.34, 13.57], [6.82, 10.53, 13.63], [9.25, 13.26, 10.7], [13.47, 5.25, 6.98], [2.6, 9.79, 3.68], [4.02, 7.07, 8.05]], "Sb": [[9.63, 0.79, 12.34], [12.44, 8.12, 9.59], [9.89, 11.21, 6.93], [13.72, 13.91, 0.31], [6.99, 14.34, 1.09], [13.8, 7.49, 3.51], [4.75, 1.27, 2.49], [14.19, 11.08, 5.88], [0.55, 11.37, 2.91], [2.65, 13.73, 2.55], [12.49, 7.07, 14.05], [6.9, 6.28, 1.36], [12.24, 10.86, 8.67], [10.68, 3.24, 5.35], [5.99, 8.93, 7.43], [9.19, 14.24, 8.21], [9.79, 13.66, 0.08], [8.94, 11.27, 2.38], [10.23, 0.95, 2.29], [11.57, 12.71, 5.09], [1.59, 11.98, 13.48], [13.0, 0.92, 12.52], [1.96, 12.6, 9.1], [6.53, 8.28, 4.62], [1.8, 8.12, 11.23], [6.41, 10.03, 11.02], [3.01, 1.24, 13.03], [14.1, 12.15, 10.61]], "Te": [[12.98, 0.6, 2.74], [6.11, 11.74, 3.34], [10.23, 5.15, 11.32], [9.24, 9.65, 14.4], [0.06, 3.15, 8.04], [6.35, 13.2, 8.08], [13.61, 4.78, 4.39], [12.39, 0.05, 8.48], [1.27, 14.22, 6.43], [4.4, 2.8, 9.24], [10.48, 6.96, 2.75], [7.99, 2.56, 6.42], [7.87, 3.57, 2.15], [9.04, 8.87, 10.78], [8.99, 13.79, 4.25], [1.48, 2.76, 1.99], [11.91, 11.07, 2.79], [3.25, 10.91, 11.4], [6.79, 1.29, 13.01], [0.95, 0.8, 11.23], [3.67, 10.99, 5.78], [11.4, 3.69, 0.79], [4.24, 5.46, 2.12], [2.78, 4.18, 12.9], [5.43, 0.25, 5.04], [5.3, 8.64, 0.07], [0.2, 5.57, 10.65], [1.9, 7.44, 4.49], [1.8, 7.91, 0.17], [6.64, 5.2, 13.4], [4.86, 6.53, 10.48], [2.82, 3.49, 5.45]]}}, "density": {"method": "The volume that VASP's r²SCAN+rVV10 gave after the learned potential's quench.", "known_error": "It was about 4% under the measured density in 32 chalcogenide glasses and films.", "g_per_cm3": 5.66}, "thermal_conductivity": {"method": "Calculated by the harmonic theory of Allen and Feldman, in r²SCAN+rVV10 without spin, by our plane-wave PAW DFT code. That relaxed the cell's atoms again at its volume, to 0.003 eV/Å, and found its force constants by perturbation theory, at 300 eV and Γ. They were interpolated to 4×4×4 wavevectors. The long-ranged forces of the Born charges are left out in this cell, where the filled and empty levels at that k-point, which may be a defect's, lie within 0.5 eV, and the levels there are smeared by 0.05 eV. A mode's diffusivity sums its couplings to the others by the heat flux, and we gave that sum's delta function a Gaussian's standard deviation of 0.34 meV, which is four spacings of the lower half of the modes. The modes have Bose–Einstein statistics, and the structure is frozen at every temperature. Anharmonicity, the long free paths of sound waves, any electrons' heat and a film's interfaces are left out.", "known_error": "It usually reads low, and it failed its check on changes. For about 35 chalcogenide glasses and films at room temperature, it gave a median of about 0.75 of the measured value, and 0.6 to 1.15 for eight in ten. Most bulk selenides read about 0.7, as did Ge₂Sb₂Te₅, the best-measured film, while one laboratory's films and two Te-rich glasses mostly read high. It followed the changes among bulk Ge–Ga–Se glasses, but among like tellurides it did worse than assuming none. Other temperatures are unchecked, and many such glasses soften or crystallise below 600 K.", "at_300_k_w_per_m_k": 0.163, "along_x_y_and_z_at_300_k_w_per_m_k": [0.177, 0.154, 0.158], "by_temperature_w_per_m_k": {"100 K": 0.151, "150 K": 0.158, "200 K": 0.161, "250 K": 0.162, "300 K": 0.163, "400 K": 0.163, "500 K": 0.164, "600 K": 0.164}, "notes_on_the_results": {"cautions": ["It had an imaginary mode of 10.4 cm⁻¹ at Γ, and was pushed along that and relaxed again."]}}, "run_times": ["r²SCAN+rVV10 relaxation, perturbation theory and Allen–Feldman sums in our DFT code (103 atoms): 2,160 s on 16 vCPUs (AMD EPYC)."]}